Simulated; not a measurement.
{"material": "amorphous Zn₅₈Sn₄₂ oxide", "nominal_atomic_percent": {"O": 58.68, "Sn": 17.36, "Zn": 23.97}, "how_its_cells_were_made": "The learned potential PET-MAD-S 1.6 cooled 6 melts of about 100 atoms (starting temperature 2900 to 3700 K) at 64 to 82 K/ps, with its pressure corrected to DFT's, to 45% of their starting temperature, and then to 300 K in a few ps. VASP, in r²SCAN+rVV10 without spin, then relaxed each glass's atoms and volume at 0 K. Springs kept the hot anions from pairing. So fast a quench leaves more disorder than a real glass has, and the composition may really crystallise or unmix.", "cell": "Number 3 of 6. One cell's values scatter about the glass's.", "atoms_in_the_cell": {"O": 58, "Sn": 17, "Zn": 24}, "structure": {"method": "A learned potential's quench, last relaxed in r²SCAN+rVV10 by our DFT code.", "cubic_cell_side_angstrom": 10.617, "positions_angstrom": {"O": [[1.45, 5.14, 4.65], [0.28, 8.01, 4.0], [10.27, 2.73, 1.88], [1.37, 5.64, 7.56], [7.16, 0.31, 4.72], [4.33, 4.43, 5.82], [7.17, 3.31, 5.56], [10.04, 3.51, 7.77], [4.37, 1.06, 5.7], [6.3, 9.92, 7.46], [3.45, 2.19, 0.61], [6.06, 0.0, 10.07], [3.93, 3.77, 9.1], [3.23, 6.39, 10.32], [2.59, 8.49, 2.53], [6.44, 5.6, 4.01], [9.01, 6.5, 8.55], [5.55, 8.13, 1.41], [0.46, 8.33, 6.87], [2.86, 7.51, 5.52], [7.73, 3.31, 2.83], [4.79, 0.45, 2.38], [3.25, 9.28, 7.69], [3.22, 9.66, 10.55], [10.11, 0.22, 4.21], [1.07, 4.42, 10.33], [6.62, 7.09, 6.34], [1.15, 8.14, 9.34], [9.4, 5.54, 2.92], [2.12, 4.18, 2.17], [0.86, 6.59, 1.77], [8.81, 8.85, 6.0], [2.18, 2.33, 4.19], [10.47, 9.27, 1.66], [5.18, 8.59, 4.79], [1.59, 0.76, 2.17], [6.31, 2.14, 8.06], [8.6, 9.62, 9.5], [8.99, 0.73, 7.12], [8.31, 0.59, 1.54], [5.95, 7.9, 9.43], [9.84, 3.08, 4.85], [0.61, 0.62, 9.87], [6.43, 2.91, 0.62], [6.79, 5.88, 1.43], [1.9, 10.15, 4.99], [9.17, 4.39, 0.23], [8.04, 8.42, 3.3], [4.02, 6.45, 7.5], [2.02, 3.23, 6.68], [6.39, 5.34, 9.43], [3.83, 5.99, 3.66], [9.4, 5.54, 5.76], [8.68, 1.79, 9.72], [4.55, 4.86, 1.16], [8.75, 7.55, 0.55], [1.05, 0.64, 7.22], [4.74, 3.05, 3.36]], "Sn": [[0.17, 4.64, 1.57], [3.17, 4.61, 7.52], [7.47, 0.53, 8.61], [3.11, 4.08, 4.06], [5.19, 6.53, 0.1], [8.27, 4.55, 4.41], [8.44, 2.53, 0.98], [6.02, 4.22, 2.31], [10.46, 10.08, 6.11], [0.31, 4.25, 6.17], [2.18, 7.54, 7.55], [1.98, 6.93, 3.74], [1.08, 9.79, 3.18], [6.89, 9.14, 5.75], [2.96, 4.18, 0.25], [4.85, 6.55, 5.45], [9.63, 7.54, 2.38]], "Zn": [[9.81, 8.06, 9.48], [9.46, 7.18, 6.69], [5.56, 2.52, 6.33], [8.35, 10.39, 3.23], [6.0, 3.48, 9.33], [5.45, 1.0, 4.08], [9.73, 10.53, 0.3], [6.93, 6.72, 8.16], [6.56, 7.28, 2.85], [2.41, 1.39, 5.95], [2.19, 0.74, 0.31], [4.15, 9.39, 1.69], [3.25, 1.69, 2.59], [8.03, 5.86, 10.53], [7.12, 8.95, 0.12], [0.32, 2.02, 3.52], [8.38, 1.87, 5.74], [10.18, 4.87, 9.08], [5.28, 1.28, 0.63], [1.7, 10.06, 8.76], [4.77, 9.47, 8.98], [2.09, 7.84, 0.44], [3.65, 9.59, 5.69], [10.37, 1.75, 8.46]]}}, "density": {"method": "The volume that VASP's r²SCAN+rVV10 gave after the learned potential's quench.", "known_error": "It was 4% from the measured density (root mean square) in 45 oxide glasses and dense films.", "g_per_cm3": 6.26}, "thermal_conductivity": {"method": "Calculated by the harmonic theory of Allen and Feldman, in r²SCAN+rVV10 without spin, by our plane-wave PAW DFT code. That relaxed the cell's atoms again at its volume, to 0.003 eV/Å, and found its force constants by perturbation theory, at 500 eV and Γ. They were interpolated to 4×4×4 wavevectors, with the long-ranged forces of the Born charges. A mode's diffusivity sums its couplings to the others by the heat flux, and we gave that sum's delta function a Gaussian's standard deviation of 1 meV, which is four spacings of the lower half of the modes. The modes have Bose–Einstein statistics, and the structure is frozen at every temperature. Anharmonicity, the long free paths of sound waves, any electrons' heat and a film's interfaces are left out.", "known_error": "It usually reads low, and it failed its check on films. For about 55 bulk oxide glasses at room temperature, it gave a median 0.8 of the measured value, and 0.65 to 1.1 for eight in ten. About a quarter of those were measured as diffusivities, which we multiplied by our own heat capacities. For 19 oxide and nitride films the median was 0.8 too, but that range was 0.5 to 1.6, and it predicted the changes between one laboratory's films no better than assuming none. In–Zn and In–Ga–Zn oxides read 0.45 to 0.75, and no oxide of Hf or Zr could be checked. Other temperatures are nearly unchecked, and the cold values can be much lower still, as Si₃N₄'s was at 100 K.", "at_300_k_w_per_m_k": 0.822, "along_x_y_and_z_at_300_k_w_per_m_k": [0.839, 0.843, 0.783], "by_temperature_w_per_m_k": {"100 K": 0.46, "150 K": 0.607, "200 K": 0.707, "250 K": 0.775, "300 K": 0.822, "400 K": 0.878, "500 K": 0.908, "600 K": 0.926}}, "dielectric_response": {"method": "Perturbation theory in r²SCAN+rVV10 by our DFT code, on a shifted 2×2×2 mesh, with the ions' part from the harmonic modes at Γ. One soft mode can dominate that part in a cell.", "known_error": "These weren't themselves checked against measurements. In 356 oxide cells both constants were a median 2% above those of a method in VASP, whose static constant erred by about 25% against measured oxides. That one was 1.6 to 1.8 times too high for five of nine films with much La or Zr, and only 0.4 to 0.6 of the four highest measured constants, those of Nb₂O₅, SrTa₂O₆, LaLuO₃ and a bismuth borate.", "electronic_dielectric_constant": 4.28, "static_dielectric_constant": 14.2, "mean_born_charges_e": {"O": -2.08, "Sn": 3.99, "Zn": 2.19}}, "run_times": ["r²SCAN+rVV10 relaxation, perturbation theory with a field and Allen–Feldman sums in our DFT code (99 atoms): 607 s on 16 vCPUs (AMD EPYC)."]}